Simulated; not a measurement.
{"formula": "W3Mo", "space_group": "P2/m", "property": "optical response and colour of a metal", "method": {"name": "r²SCAN", "program": "dft", "known_error": "In our tests on 21 metals, its reflectance near 633 nm missed the measured one by 4 percentage points in the median, but by 19 to 28 in copper, TiN and AuAl₂, and in an earlier test by 38 in VN."}, "notes": ["The spectrum is that of independent particles, without local fields or spin–orbit coupling. The free electrons' damping isn't calculated, but taken as 0.1 eV. The transitions between bands are smeared by 0.1 eV, and their lifetimes, which would smooth peaks and dips, are left out.", "A reflectance is a flat surface's at normal incidence, and the colour is that of its mirror reflection in daylight. They and ε are means over polarisations. The film is free-standing and has that mean ε, and the sunlight is AM1.5G. The sphere is far smaller than the wavelength, and a value for a range is a mean over photon energy.", "The lowest plasmon is taken as the first energy at which ε₁ rises through zero with an ε₂ under 2, or under 5 if that zero is sharp. The strongest peak of energy loss can lie far higher. Over 8 eV ε₁ often grazes zero, so the plasmon can be many eV wide, and another zero could have counted. Its energy hasn't been tested against measurement."], "structure": {"cell": {"a": 2.741, "b": 4.474, "c": 5.249, "beta": 100.05}, "sites": [["W", "1a", 0, 0, 0], ["W", "2n", 0.2518, 0.5, 0.7501], ["Mo", "1g", 0.5, 0, 0.5]], "relaxed_in": "r²SCAN", "starting_structure": "a calculated one from the Alexandria database"}, "values": {"unscreened_plasma_energy_of_free_electrons_eV": 7.57, "least_unscreened_plasma_energy_over_polarisations_eV": 7.48, "polarisation_of_plasmon_and_onset": "none, as they are those of the mean ε", "lowest_plasmon_eV": 10.59, "interband_onset_eV": null, "reflectance_percent": {"450 nm": 53, "550 nm": 57, "633 nm": 56, "650 nm": 56}, "permittivity_at_633_nm": {"ε1": 5.6, "ε2": 28}, "interband_ε2": {"0.5 eV": 19, "0.75 eV": 26, "1 eV": 20, "1.25 eV": 18, "1.5 eV": 19, "2 eV": 27, "3 eV": 22, "5 eV": 24}, "colour_CIELAB": {"L*": 80, "a*": -1, "b*": 3, "C*": 3}, "sunlight_absorbed_by_an_opaque_piece_percent": 37, "daylight_through_a_10_nm_film_percent": 16, "width_of_hyperbolic_range_eV": 0.0, "absorption_of_a_small_sphere_in_water_um2_per_um3": {"400 to 700 nm": 10, "700 to 1350 nm": 5.3}, "mean_interband_ε2_from_800_to_2500_nm": 21}, "ground_state": {"method": "r²SCAN", "program": "dft", "energy_above_hull_meV_per_atom": 5, "magnetic_order": "none"}, "notes_on_the_results": {"notes": ["The free electrons' plasma energy is 7.57 eV (7.7 at 22° from a, 7.6 at 32° from c and 7.5 along b). The mean ε₁ first rises through zero at 1.47 eV, but with an ε₂ of 21 that is too damped to count as a plasmon. The lowest zero that is sharp, or has little loss, is the plasmon at 10.59 eV.", "Up to 8 eV, the mean ε₂ of the transitions between bands has local peaks of 27 at 2.1 eV and 26 at 5.3 eV. It is already over 1 at 0.3 eV, the lowest energy that is looked at, so no onset is given. A clear window, in which it stays under 1 just above the plasmon, is looked for only where the plasmon lies under 5 eV.", "The absorption of a small sphere of it in water has no strong, clear peak between 0.5 and 5 eV, but rises to 21 μm² per μm³ by 5 eV. The sphere's plasmon needs ε₁ near −3.5 and a small ε₂.", "From 5.09 eV to 5.17 eV, ε₁ is negative for one polarisation and positive for another. But to count as hyperbolic it has to be larger in size than ε₂ in both, and no such range is 0.05 eV wide. Within that stretch it comes nearest at 5.13 eV, where ε is −0.97 + 25i at 14° from c and 0.76 + 25i along b."]}, "run_times": {"this_property": ["r²SCAN single point with independent-particle optics (4 atoms, 910 k-points, 40 empty bands): 44 min on 4 vCPUs (Intel Xeon)."]}}